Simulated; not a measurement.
{"series": "added F, on bare InP(110)", "what_changes": "the coverage", "about": "These values are gathered from the members' own records, and the series may have further members that aren't given here. A pair of members is compared in the methods that have both. The methods disagree on it if two put it in opposite orders, each by more than any stated margin, and it's otherwise too close to tell if one is within that margin. Signs are counted likewise. A percentage is null where the mean size is within the margin. Agreement between methods doesn't show that they're right.", "quantities": [{"quantity": "the mean energy of 1/2 F₂(g) → F(surface), in eV", "methods_and_checks": ["r²SCAN+rVV10, on the lowest structures that a search on learned potentials and DFT's relaxations found. A mean or a change counts from the starting surface. RPBE, rev-vdW-DF2 and HSE06 are single points on the r²SCAN+rVV10 structures and lattice, and of those only rev-vdW-DF2 has dispersion. The cell keeps the untreated lattice, so a modified layer can be strained. Energies have no zero-point, thermal or spin–orbit terms, and none is a barrier. Against measurements, r²SCAN+rVV10 overbound atoms on metals by a mean 12% of their bonds (28% for halogens), where RPBE erred by 5%, and its shifts of levels were off by 38%. Both missed our marks. No binding energy was checked on a semiconductor."], "members": [{"member": "1.4 per nm², or 1/3 for each (1×1) cell of the unreconstructed face", "note": "Back bonds broken in the cell: 4. Added atoms that lie beneath a neighbour: 0. Atoms other than H, N, O, S and halogens that lie over 1.2 Å from the starting places that they best match: 1 In (up to 3.4 Å; 1 lifted by over 1.5 Å, and at most 1.6) and 1 P (up to 3.1 Å). New bonds among the surface's own atoms: 1 In–In, 2 P–P and 1 In–P.", "r²SCAN+rVV10": -3.19, "RPBE": -2.9, "rev-vdW-DF2": -3.09, "HSE06": -3.02}, {"member": "2.7 per nm², or 2/3 for each (1×1) cell of the unreconstructed face", "note": "Back bonds broken in the cell: 4. Added atoms that lie beneath a neighbour: 1. Atoms other than H, N, O, S and halogens that lie over 1.2 Å from the starting places that they best match: 1 In (up to 3.4 Å; 1 lifted by over 1.5 Å, and at most 1.6) and 1 P (up to 3.1 Å). New bonds among the surface's own atoms: 2 P–P and 1 In–P.", "r²SCAN+rVV10": -3.48, "RPBE": -3.11, "rev-vdW-DF2": -3.29, "HSE06": -3.31}, {"member": "4.1 per nm², or 1 for each (1×1) cell of the unreconstructed face", "note": "Back bonds broken in the cell: 2. Added atoms that lie beneath a neighbour: 2. Atoms other than H, N, O, S and halogens that lie over 1.2 Å from the starting places that they best match: 1 P (up to 2.7 Å; 1 lifted by over 1.5 Å, and at most 1.8).", "r²SCAN+rVV10": -3.5, "RPBE": -3.03, "rev-vdW-DF2": -3.28, "HSE06": -3.34}, {"member": "5.4 per nm², or 4/3 for each (1×1) cell of the unreconstructed face", "note": "Back bonds broken in the cell: 3. Added atoms that lie beneath a neighbour: 4. Atoms other than H, N, O, S and halogens that lie over 1.2 Å from the starting places that they best match: 1 P (up to 2.7 Å; 1 lifted by over 1.5 Å, and at most 1.9).", "r²SCAN+rVV10": -3.55, "RPBE": -3.01, "rev-vdW-DF2": -3.29, "HSE06": -3.37}, {"member": "8.2 per nm², or 2 for each (1×1) cell of the unreconstructed face", "note": "Back bonds broken in the cell: 10. Added atoms that lie beneath a neighbour: 4. Atoms other than H, N, O, S and halogens that lie over 1.2 Å from the starting places that they best match: 2 In (up to 7.6 Å; 2 lifted by over 1.5 Å, and at most 3.1) and 2 P (up to 3.1 Å). New bonds among the surface's own atoms: 4 P–P and 1 In–P.", "r²SCAN+rVV10": -3.52, "RPBE": -3.08, "rev-vdW-DF2": -3.31, "HSE06": -3.34}, {"member": "10.9 per nm², or 8/3 for each (1×1) cell of the unreconstructed face", "note": "Back bonds broken in the cell: 6. Added atoms that lie beneath a neighbour: 6. Atoms other than H, N, O, S and halogens that lie over 1.2 Å from the starting places that they best match: 2 P (up to 3.3 Å; 2 lifted by over 1.5 Å, and at most 1.6).", "r²SCAN+rVV10": -3.55, "RPBE": -3.0, "rev-vdW-DF2": -3.29, "HSE06": -3.37}, {"member": "12.2 per nm², or 3 for each (1×1) cell of the unreconstructed face", "note": "Back bonds broken in the cell: 7. Added atoms that lie beneath a neighbour: 7. Atoms other than H, N, O, S and halogens that lie over 1.2 Å from the starting places that they best match: 3 P (up to 3.7 Å; 2 lifted by over 1.5 Å, and at most 1.7). New bonds among the surface's own atoms: 1 P–P.", "r²SCAN+rVV10": -3.54, "RPBE": -3.01, "rev-vdW-DF2": -3.29, "HSE06": -3.35}, {"member": "16.3 per nm², or 4 for each (1×1) cell of the unreconstructed face", "note": "Back bonds broken in the cell: 10. Added atoms that lie beneath a neighbour: 10. Atoms other than H, N, O, S and halogens that lie over 1.2 Å from the starting places that they best match: 4 P (up to 3.3 Å; 2 lifted by over 1.5 Å, and at most 2.0). New bonds among the surface's own atoms: 1 P–P.", "r²SCAN+rVV10": -3.55, "RPBE": -3.01, "rev-vdW-DF2": -3.29, "HSE06": -3.36}, {"member": "20.4 per nm², or 5 for each (1×1) cell of the unreconstructed face", "note": "Back bonds broken in the cell: 12. Added atoms that lie beneath a neighbour: 12. Atoms other than H, N, O, S and halogens that lie over 1.2 Å from the starting places that they best match: 5 P (up to 3.3 Å; 4 lifted by over 1.5 Å, and at most 2.2). New bonds among the surface's own atoms: 1 P–P.", "r²SCAN+rVV10": -3.53, "RPBE": -3.0, "rev-vdW-DF2": -3.28, "HSE06": -3.34}], "agreement": {"margin": 0.03, "all methods": {"on_each_member's_sign": {"agree": 9, "disagree": 0}, "on_each_pair's_order": {"agree": 8, "disagree": 5, "too_close_to_tell": 23}}, "RPBE against r²SCAN+rVV10": {"on_each_member's_sign": {"agree": 9, "disagree": 0}, "on_each_pair's_order": {"agree": 8, "disagree": 5, "too_close_to_tell": 23}, "mean_difference": 0.473, "mean_absolute_difference_as_percent_of_the_mean_size": 13.6, "mean_absolute_difference_in_changes_between_members_as_percent_of_their_mean_size": 102.3}, "rev-vdW-DF2 against r²SCAN+rVV10": {"on_each_member's_sign": {"agree": 9, "disagree": 0}, "on_each_pair's_order": {"agree": 8, "disagree": 0, "too_close_to_tell": 28}, "mean_difference": 0.222, "mean_absolute_difference_as_percent_of_the_mean_size": 6.4, "mean_absolute_difference_in_changes_between_members_as_percent_of_their_mean_size": 55.4}, "HSE06 against r²SCAN+rVV10": {"on_each_member's_sign": {"agree": 9, "disagree": 0}, "on_each_pair's_order": {"agree": 12, "disagree": 0, "too_close_to_tell": 24}, "mean_difference": 0.179, "mean_absolute_difference_as_percent_of_the_mean_size": 5.1, "mean_absolute_difference_in_changes_between_members_as_percent_of_their_mean_size": 12.4}}}, {"quantity": "the rise of the vacuum level over the slab's inside, in eV", "methods_and_checks": ["r²SCAN+rVV10, on the lowest structures that a search on learned potentials and DFT's relaxations found. A mean or a change counts from the starting surface. RPBE, rev-vdW-DF2 and HSE06 are single points on the r²SCAN+rVV10 structures and lattice, and of those only rev-vdW-DF2 has dispersion. The cell keeps the untreated lattice, so a modified layer can be strained. Energies have no zero-point, thermal or spin–orbit terms, and none is a barrier. Against measurements, r²SCAN+rVV10 overbound atoms on metals by a mean 12% of their bonds (28% for halogens), where RPBE erred by 5%, and its shifts of levels were off by 38%. Both missed our marks. No binding energy was checked on a semiconductor. A rebuilt layer's shift of levels depends on the structure that its search ended in, which all the methods share. In 76 such layers a second search moved it by a mean 22% (0.24 eV) in r²SCAN+rVV10, and by up to 2 eV, with a change of sign. It moved 78 plain overlayers' shifts by a mean 4%, and seven of those by 0.05 to 0.5 eV."], "members": [{"member": "1.4 per nm², or 1/3 for each (1×1) cell of the unreconstructed face", "r²SCAN+rVV10": 0.63, "RPBE": 0.62, "rev-vdW-DF2": 0.64, "HSE06": 0.66}, {"member": "2.7 per nm², or 2/3 for each (1×1) cell of the unreconstructed face", "r²SCAN+rVV10": 1.05, "RPBE": 1.03, "rev-vdW-DF2": 1.04, "HSE06": 1.11}, {"member": "4.1 per nm², or 1 for each (1×1) cell of the unreconstructed face", "r²SCAN+rVV10": 0.05, "RPBE": 0.06, "rev-vdW-DF2": 0.09, "HSE06": 0.08}, {"member": "5.4 per nm², or 4/3 for each (1×1) cell of the unreconstructed face", "r²SCAN+rVV10": 0.47, "RPBE": 0.48, "rev-vdW-DF2": 0.49, "HSE06": 0.49}, {"member": "8.2 per nm², or 2 for each (1×1) cell of the unreconstructed face", "r²SCAN+rVV10": 1.11, "RPBE": 1.06, "rev-vdW-DF2": 1.08, "HSE06": 1.18}, {"member": "10.9 per nm², or 8/3 for each (1×1) cell of the unreconstructed face", "r²SCAN+rVV10": 0.76, "RPBE": 0.78, "rev-vdW-DF2": 0.81, "HSE06": 0.8}, {"member": "12.2 per nm², or 3 for each (1×1) cell of the unreconstructed face", "r²SCAN+rVV10": 0.82, "RPBE": 0.85, "rev-vdW-DF2": 0.89, "HSE06": 0.87}, {"member": "16.3 per nm², or 4 for each (1×1) cell of the unreconstructed face", "r²SCAN+rVV10": 0.77, "RPBE": 0.79, "rev-vdW-DF2": 0.84, "HSE06": 0.84}, {"member": "20.4 per nm², or 5 for each (1×1) cell of the unreconstructed face", "r²SCAN+rVV10": 1.01, "RPBE": 1.04, "rev-vdW-DF2": 1.1, "HSE06": 1.13}], "agreement": {"margin": 0.03, "all methods": {"on_each_member's_sign": {"agree": 9, "disagree": 0}, "on_each_pair's_order": {"agree": 31, "disagree": 1, "too_close_to_tell": 4}}, "RPBE against r²SCAN+rVV10": {"on_each_member's_sign": {"agree": 9, "disagree": 0}, "on_each_pair's_order": {"agree": 32, "disagree": 0, "too_close_to_tell": 4}, "mean_difference": 0.00444, "mean_absolute_difference_as_percent_of_the_mean_size": 3.0, "mean_absolute_difference_in_changes_between_members_as_percent_of_their_mean_size": 7.9}, "rev-vdW-DF2 against r²SCAN+rVV10": {"on_each_member's_sign": {"agree": 9, "disagree": 0}, "on_each_pair's_order": {"agree": 33, "disagree": 1, "too_close_to_tell": 2}, "mean_difference": 0.0344, "mean_absolute_difference_as_percent_of_the_mean_size": 5.8, "mean_absolute_difference_in_changes_between_members_as_percent_of_their_mean_size": 12.8}, "HSE06 against r²SCAN+rVV10": {"on_each_member's_sign": {"agree": 9, "disagree": 0}, "on_each_pair's_order": {"agree": 33, "disagree": 0, "too_close_to_tell": 3}, "mean_difference": 0.0544, "mean_absolute_difference_as_percent_of_the_mean_size": 7.3, "mean_absolute_difference_in_changes_between_members_as_percent_of_their_mean_size": 9.1}}}, {"quantity": "the energy to take off InF(g), in eV", "methods_and_checks": ["r²SCAN+rVV10. Each value is one local removal from the lowest structure that a search found, with ligands from within 5 Å. What stays behind was only relaxed, so a value is an upper bound, and can jump by several eV between members with the atom that was within reach and how well its hole heals. All the methods share those structures, so their agreement doesn't make such a jump a trend in etching. None has been checked against a measurement. RPBE, rev-vdW-DF2 and HSE06 are single points on the r²SCAN+rVV10 structures and lattice, and of those only rev-vdW-DF2 has dispersion. The cell keeps the untreated lattice, so a modified layer can be strained. Energies have no zero-point, thermal or spin–orbit terms, and none is a barrier."], "members": [{"member": "1.4 per nm², or 1/3 for each (1×1) cell of the unreconstructed face", "note": "Bonds cut: 2 In–P and 1 In–F. It had 1 of its 1 ligand already.", "r²SCAN+rVV10": 2.94, "RPBE": 1.85, "rev-vdW-DF2": 2.28, "HSE06": 2.62}, {"member": "2.7 per nm², or 2/3 for each (1×1) cell of the unreconstructed face", "note": "Bonds cut: 2 In–P and 1 In–F. It had 1 of its 1 ligand already.", "r²SCAN+rVV10": 2.85, "RPBE": 1.62, "rev-vdW-DF2": 2.15, "HSE06": 2.5}, {"member": "8.2 per nm², or 2 for each (1×1) cell of the unreconstructed face", "note": "Bonds cut: 2 In–F. It had 1 of its 1 ligand already.", "r²SCAN+rVV10": 2.46, "RPBE": 1.53, "rev-vdW-DF2": 2.07, "HSE06": 2.06}, {"member": "16.3 per nm², or 4 for each (1×1) cell of the unreconstructed face", "note": "Bonds cut: 2 In–P and 2 In–F. It had 1 of its 1 ligand already.", "r²SCAN+rVV10": 2.93, "RPBE": 1.18, "rev-vdW-DF2": 2.06, "HSE06": 2.22}, {"member": "20.4 per nm², or 5 for each (1×1) cell of the unreconstructed face", "note": "Bonds cut: 2 In–P and 2 In–F. It had 1 of its 1 ligand already.", "r²SCAN+rVV10": 2.79, "RPBE": 0.89, "rev-vdW-DF2": 1.92, "HSE06": 2.01}], "agreement": {"margin": 0.03, "all methods": {"on_each_member's_sign": {"agree": 5, "disagree": 0}, "on_each_pair's_order": {"agree": 6, "disagree": 3, "too_close_to_tell": 1}}, "RPBE against r²SCAN+rVV10": {"on_each_member's_sign": {"agree": 5, "disagree": 0}, "on_each_pair's_order": {"agree": 6, "disagree": 3, "too_close_to_tell": 1}, "mean_difference": -1.38, "mean_absolute_difference_as_percent_of_the_mean_size": 49.4, "mean_absolute_difference_in_changes_between_members_as_percent_of_their_mean_size": 236.4}, "rev-vdW-DF2 against r²SCAN+rVV10": {"on_each_member's_sign": {"agree": 5, "disagree": 0}, "on_each_pair's_order": {"agree": 6, "disagree": 2, "too_close_to_tell": 2}, "mean_difference": -0.698, "mean_absolute_difference_as_percent_of_the_mean_size": 25.0, "mean_absolute_difference_in_changes_between_members_as_percent_of_their_mean_size": 106.4}, "HSE06 against r²SCAN+rVV10": {"on_each_member's_sign": {"agree": 5, "disagree": 0}, "on_each_pair's_order": {"agree": 7, "disagree": 2, "too_close_to_tell": 1}, "mean_difference": -0.512, "mean_absolute_difference_as_percent_of_the_mean_size": 18.3, "mean_absolute_difference_in_changes_between_members_as_percent_of_their_mean_size": 116.4}}}, {"quantity": "the energy to take off InF₃(g), in eV", "methods_and_checks": ["r²SCAN+rVV10. Each value is one local removal from the lowest structure that a search found, with ligands from within 5 Å. What stays behind was only relaxed, so a value is an upper bound, and can jump by several eV between members with the atom that was within reach and how well its hole heals. All the methods share those structures, so their agreement doesn't make such a jump a trend in etching. None has been checked against a measurement. RPBE, rev-vdW-DF2 and HSE06 are single points on the r²SCAN+rVV10 structures and lattice, and of those only rev-vdW-DF2 has dispersion. The cell keeps the untreated lattice, so a modified layer can be strained. Energies have no zero-point, thermal or spin–orbit terms, and none is a barrier."], "members": [{"member": "2.7 per nm², or 2/3 for each (1×1) cell of the unreconstructed face", "note": "Bonds cut: 2 In–P and 3 In–F. It had 2 of its 3 ligands, and took 1 from other atoms. With the rest in its lowest known form it would be 4.93 eV in r²SCAN+rVV10.", "r²SCAN+rVV10": 6.01, "RPBE": 4.31, "rev-vdW-DF2": 5.23, "HSE06": 5.42}, {"member": "4.1 per nm², or 1 for each (1×1) cell of the unreconstructed face", "note": "Bonds cut: 3 In–P, 2 In–F and 2 P–F. It had 1 of its 3 ligands, and took 2 from other atoms. With the rest in its lowest known form it would be 4.40 eV in r²SCAN+rVV10.", "r²SCAN+rVV10": 5.04, "RPBE": 2.83, "rev-vdW-DF2": 4.07, "HSE06": 4.33}, {"member": "8.2 per nm², or 2 for each (1×1) cell of the unreconstructed face", "note": "Bonds cut: 1 In–P and 3 In–F. It had 3 of its 3 ligands already.", "r²SCAN+rVV10": 3.92, "RPBE": 2.41, "rev-vdW-DF2": 3.24, "HSE06": 3.28}, {"member": "10.9 per nm², or 8/3 for each (1×1) cell of the unreconstructed face", "note": "Bonds cut: 2 In–F, 2 P–F and 2 In–P. It had 2 of its 3 ligands, but by the net change it left 1 of those behind, and took 2 from other atoms.", "r²SCAN+rVV10": 4.62, "RPBE": 2.19, "rev-vdW-DF2": 3.52, "HSE06": 3.94}, {"member": "12.2 per nm², or 3 for each (1×1) cell of the unreconstructed face", "note": "Bonds cut: 2 In–P, 1 In–F and 2 P–F. It had 2 of its 3 ligands, and took 1 from other atoms.", "r²SCAN+rVV10": 5.41, "RPBE": 2.9, "rev-vdW-DF2": 4.23, "HSE06": 4.69}, {"member": "16.3 per nm², or 4 for each (1×1) cell of the unreconstructed face", "note": "Bonds cut: 1 In–P and 4 In–F. It had 3 of its 3 ligands already.", "r²SCAN+rVV10": 4.04, "RPBE": 1.85, "rev-vdW-DF2": 3.23, "HSE06": 2.93}, {"member": "20.4 per nm², or 5 for each (1×1) cell of the unreconstructed face", "note": "Bonds cut: 1 In–P and 3 In–F. It had 3 of its 3 ligands already.", "r²SCAN+rVV10": 4.04, "RPBE": 1.66, "rev-vdW-DF2": 3.22, "HSE06": 2.8}], "agreement": {"margin": 0.03, "all methods": {"on_each_member's_sign": {"agree": 7, "disagree": 0}, "on_each_pair's_order": {"agree": 17, "disagree": 3, "too_close_to_tell": 1}}, "RPBE against r²SCAN+rVV10": {"on_each_member's_sign": {"agree": 7, "disagree": 0}, "on_each_pair's_order": {"agree": 17, "disagree": 3, "too_close_to_tell": 1}, "mean_difference": -2.13, "mean_absolute_difference_as_percent_of_the_mean_size": 45.1, "mean_absolute_difference_in_changes_between_members_as_percent_of_their_mean_size": 46.5}, "rev-vdW-DF2 against r²SCAN+rVV10": {"on_each_member's_sign": {"agree": 7, "disagree": 0}, "on_each_pair's_order": {"agree": 18, "disagree": 0, "too_close_to_tell": 3}, "mean_difference": -0.906, "mean_absolute_difference_as_percent_of_the_mean_size": 19.2, "mean_absolute_difference_in_changes_between_members_as_percent_of_their_mean_size": 23.0}, "HSE06 against r²SCAN+rVV10": {"on_each_member's_sign": {"agree": 7, "disagree": 0}, "on_each_pair's_order": {"agree": 18, "disagree": 2, "too_close_to_tell": 1}, "mean_difference": -0.813, "mean_absolute_difference_as_percent_of_the_mean_size": 17.2, "mean_absolute_difference_in_changes_between_members_as_percent_of_their_mean_size": 29.3}}}, {"quantity": "the energy to take off PF₃(g), in eV", "methods_and_checks": ["r²SCAN+rVV10. Each value is one local removal from the lowest structure that a search found, with ligands from within 5 Å. What stays behind was only relaxed, so a value is an upper bound, and can jump by several eV between members with the atom that was within reach and how well its hole heals. All the methods share those structures, so their agreement doesn't make such a jump a trend in etching. None has been checked against a measurement. RPBE, rev-vdW-DF2 and HSE06 are single points on the r²SCAN+rVV10 structures and lattice, and of those only rev-vdW-DF2 has dispersion. The cell keeps the untreated lattice, so a modified layer can be strained. Energies have no zero-point, thermal or spin–orbit terms, and none is a barrier."], "members": [{"member": "2.7 per nm², or 2/3 for each (1×1) cell of the unreconstructed face", "note": "Bonds cut: 2 P–P, 1 In–P and 5 In–F. It had none of its 3 ligands, and took 3 from other atoms.", "r²SCAN+rVV10": 1.53, "RPBE": 0.72, "rev-vdW-DF2": 1.1, "HSE06": 0.95}, {"member": "4.1 per nm², or 1 for each (1×1) cell of the unreconstructed face", "note": "Bonds cut: 1 In–P and 1 P–F. It had 3 of its 3 ligands already.", "r²SCAN+rVV10": 0.67, "RPBE": -0.07, "rev-vdW-DF2": 0.39, "HSE06": 0.39}, {"member": "5.4 per nm², or 4/3 for each (1×1) cell of the unreconstructed face", "note": "Bonds cut: 3 P–F. It had 3 of its 3 ligands already. Its own record lists a doubt.", "r²SCAN+rVV10": 3.26, "RPBE": 2.18, "rev-vdW-DF2": 2.69, "HSE06": 3.45}, {"member": "8.2 per nm², or 2 for each (1×1) cell of the unreconstructed face", "note": "Bonds cut: 2 In–P, 1 P–P and 3 P–F. It had none of its 3 ligands, and took 3 from other atoms.", "r²SCAN+rVV10": 1.6, "RPBE": 0.16, "rev-vdW-DF2": 1.02, "HSE06": 1.03}, {"member": "10.9 per nm², or 8/3 for each (1×1) cell of the unreconstructed face", "note": "Bonds cut: 3 P–F. It had 3 of its 3 ligands already.", "r²SCAN+rVV10": 1.77, "RPBE": 0.47, "rev-vdW-DF2": 1.23, "HSE06": 1.47}, {"member": "12.2 per nm², or 3 for each (1×1) cell of the unreconstructed face", "note": "Bonds cut: 1 P–P, 2 In–P, 2 P–F and 2 In–F. It had none of its 3 ligands, and took 3 from other atoms.", "r²SCAN+rVV10": 2.22, "RPBE": 0.11, "rev-vdW-DF2": 1.33, "HSE06": 1.16}, {"member": "16.3 per nm², or 4 for each (1×1) cell of the unreconstructed face", "note": "Bonds cut: 1 P–P, 2 In–P and 3 P–F. It had none of its 3 ligands, and took 3 from other atoms.", "r²SCAN+rVV10": 1.44, "RPBE": 0.4, "rev-vdW-DF2": 0.9, "HSE06": 0.99}, {"member": "20.4 per nm², or 5 for each (1×1) cell of the unreconstructed face", "note": "Bonds cut: 1 In–P. It had 3 of its 3 ligands already.", "r²SCAN+rVV10": 0.49, "RPBE": -0.58, "rev-vdW-DF2": 0.2, "HSE06": -0.1}], "agreement": {"margin": 0.03, "all methods": {"on_each_member's_sign": {"agree": 6, "disagree": 2}, "on_each_pair's_order": {"agree": 20, "disagree": 8}}, "RPBE against r²SCAN+rVV10": {"on_each_member's_sign": {"agree": 6, "disagree": 2}, "on_each_pair's_order": {"agree": 21, "disagree": 7}, "mean_difference": -1.2, "mean_absolute_difference_as_percent_of_the_mean_size": 73.9, "mean_absolute_difference_in_changes_between_members_as_percent_of_their_mean_size": 48.0}, "rev-vdW-DF2 against r²SCAN+rVV10": {"on_each_member's_sign": {"agree": 8, "disagree": 0}, "on_each_pair's_order": {"agree": 27, "disagree": 1}, "mean_difference": -0.515, "mean_absolute_difference_as_percent_of_the_mean_size": 31.7, "mean_absolute_difference_in_changes_between_members_as_percent_of_their_mean_size": 21.8}, "HSE06 against r²SCAN+rVV10": {"on_each_member's_sign": {"agree": 7, "disagree": 1}, "on_each_pair's_order": {"agree": 26, "disagree": 2}, "mean_difference": -0.455, "mean_absolute_difference_as_percent_of_the_mean_size": 31.0, "mean_absolute_difference_in_changes_between_members_as_percent_of_their_mean_size": 39.9}}}, {"quantity": "the energy to take off In(g), in eV", "methods_and_checks": ["r²SCAN+rVV10. Each value is one local removal from the lowest structure that a search found, with ligands from within 5 Å. What stays behind was only relaxed, so a value is an upper bound, and can jump by several eV between members with the atom that was within reach and how well its hole heals. All the methods share those structures, so their agreement doesn't make such a jump a trend in etching. None has been checked against a measurement. RPBE, rev-vdW-DF2 and HSE06 are single points on the r²SCAN+rVV10 structures and lattice, and of those only rev-vdW-DF2 has dispersion. The cell keeps the untreated lattice, so a modified layer can be strained. Energies have no zero-point, thermal or spin–orbit terms, and none is a barrier."], "members": [{"member": "4.1 per nm², or 1 for each (1×1) cell of the unreconstructed face", "note": "Bonds cut: 2 In–P and 2 In–F.", "r²SCAN+rVV10": 5.21, "RPBE": 4.11, "rev-vdW-DF2": 4.47, "HSE06": 4.99}, {"member": "5.4 per nm², or 4/3 for each (1×1) cell of the unreconstructed face", "note": "Bonds cut: 2 In–P and 2 In–F. Its own record lists a doubt.", "r²SCAN+rVV10": 5.56, "RPBE": 4.13, "rev-vdW-DF2": 4.67, "HSE06": 5.44}, {"member": "10.9 per nm², or 8/3 for each (1×1) cell of the unreconstructed face", "note": "Bonds cut: 2 In–P and 2 In–F.", "r²SCAN+rVV10": 5.19, "RPBE": 3.87, "rev-vdW-DF2": 4.5, "HSE06": 4.81}, {"member": "12.2 per nm², or 3 for each (1×1) cell of the unreconstructed face", "note": "Bonds cut: 2 In–P and 3 In–F.", "r²SCAN+rVV10": 4.8, "RPBE": 3.81, "rev-vdW-DF2": 4.3, "HSE06": 4.43}], "agreement": {"margin": 0.03, "all methods": {"on_each_member's_sign": {"agree": 4, "disagree": 0}, "on_each_pair's_order": {"agree": 4, "disagree": 0, "too_close_to_tell": 2}}, "RPBE against r²SCAN+rVV10": {"on_each_member's_sign": {"agree": 4, "disagree": 0}, "on_each_pair's_order": {"agree": 4, "disagree": 0, "too_close_to_tell": 2}, "mean_difference": -1.21, "mean_absolute_difference_as_percent_of_the_mean_size": 23.3, "mean_absolute_difference_in_changes_between_members_as_percent_of_their_mean_size": 67.0}, "rev-vdW-DF2 against r²SCAN+rVV10": {"on_each_member's_sign": {"agree": 4, "disagree": 0}, "on_each_pair's_order": {"agree": 5, "disagree": 0, "too_close_to_tell": 1}, "mean_difference": -0.705, "mean_absolute_difference_as_percent_of_the_mean_size": 13.6, "mean_absolute_difference_in_changes_between_members_as_percent_of_their_mean_size": 53.0}, "HSE06 against r²SCAN+rVV10": {"on_each_member's_sign": {"agree": 4, "disagree": 0}, "on_each_pair's_order": {"agree": 5, "disagree": 0, "too_close_to_tell": 1}, "mean_difference": -0.272, "mean_absolute_difference_as_percent_of_the_mean_size": 5.3, "mean_absolute_difference_in_changes_between_members_as_percent_of_their_mean_size": 40.4}}}]}